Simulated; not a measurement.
{"formula": "SiCl4", "space_group": "P2_1/c", "property": "effective masses", "method": {"name": "r²SCAN+rVV10 without spin–orbit coupling or phonons, as the bare bands' conductivity masses, averaged over each edge's carriers at 300 K", "program": "The DFT code and BoltzTraP2 26.3.1"}, "notes": ["A carrier's mass is the harmonic mean over directions.", "The distance to the next band is the least at one k-point, among the states within 0.1 eV of the edge.", "Coordinates of k are in the reciprocal axes of the conventional cell.", "The remaining notes are on the crystal's structure and ground state.", "In a crystal of molecules, the gap in r²SCAN+rVV10 was typically 35 to 45% narrower than by G₀W₀ in our tests."], "caution": "Some of these results are doubtful; see the notes after them.", "values": {"electron_mass_mₑ": 0.78, "electron_masses_by_direction_mₑ": {"along [101]": 0.68, "along b": 0.81, "along [10−1]": 0.87}, "electron_density_of_states_mass_mₑ": 0.73, "effective_density_of_conduction_states_at_300_K_per_cm3": 1.6e+19, "conduction_bottom_at": "Γ", "distance_to_the_next_conduction_band_eV": 0.31, "hole_mass_mₑ": 7.7, "hole_masses_by_direction_mₑ": {"at 2° from [101]": 6.5, "along b": 8.3, "along [10−1]": 8.9}, "hole_density_of_states_mass_mₑ": 7.4, "effective_density_of_valence_states_at_300_K_per_cm3": 5.1e+20, "valence_top_at": "zone-boundary point k = (0.5, 0, 0)", "distance_to_the_next_valence_band_eV": 0.0}, "structure": {"cell": {"a": 9.422, "b": 6.268, "c": 9.489, "beta": 102.29}, "sites": [["Si", "4e", 0.2485, 0.0746, 0.3615], ["Cl", "4e", 0.075, 0.0715, 0.1941], ["Cl", "4e", 0.1969, 0.5768, 0.0319], ["Cl", "4e", 0.3065, 0.1206, 0.9159], ["Cl", "4e", 0.4166, 0.5775, 0.8034]], "relaxed_in": "r²SCAN+rVV10", "starting_structure": "a calculated one from the Materials Project"}, "ground_state": {"method": "r²SCAN+rVV10", "program": "dft", "energy_above_hull_meV_per_atom": 0, "magnetic_order": "none"}, "notes_on_the_results": {"on_the_method": {"known_error": "We have no test on crystals of molecules or on bands as narrow as its holes', whose masses depend strongly on the functional, and whose real carriers often hop as small polarons."}}, "run_times": {"this_property": ["r²SCAN+rVV10 single point with band energies, 5 runs (20 atoms, 18 k-points): from 11 s (bands at 39 k-points) to 29 s (bands at 320 k-points) on 16 vCPUs (AMD EPYC), summing to 1.9 min.", "BoltzTraP2, band interpolation and Boltzmann transport (20 atoms, 16 bands, 462 irreducible k-points): 6 s on 4 vCPUs (AMD EPYC).", "Together these used 31 vCPU-minutes."]}}